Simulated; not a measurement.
{"property": "binding energies and charge levels of a defect pair", "host": "4H-SiC", "formula": "SiC", "space_group": "P6_3mc", "defect": "an interstitial C next to an interstitial F", "symbol": "C_i–F_i", "method": "The defects' values and the gaps are calculated by DFT, and not measured. The main ones are the hybrid HSE06's, with r²SCAN's beside them where those were obtained. The program is the DFT code, a plane-wave PAW code, at 420 eV, with one mean-value k-point in each supercell. In every functional the cell is held at r²SCAN's lattice, and the host's sites and the distances between them are r²SCAN's. At each charge r²SCAN relaxed many starts in the small cell (sites, bonds made or broken, spins and random moves), and the best of those in the main cell. HSE06 then relaxed the best few at the charges that might be stable, with further starts where a carrier might settle on one atom. In the main cell the lowest states' energies add r²SCAN's change from that k-point to a 2×2×2 mesh. Charged cells have Kumagai and Oba's correction (Phys. Rev. B 89, 195205), by our own code, with the static permittivity. Band edges are the perfect crystal's in the same functional, a hybrid's from a coarse mesh plus r²SCAN's change to a fine one, and they aren't shifted to the measured gap. As a check of the size, r²SCAN's lowest structures were relaxed again in the large cell. There is no spin–orbit coupling, dispersion term or vibrational energy. Each run's spin is collinear and fixed. Open shells with no net spin were tried only on dangling bonds in a covalent crystal, or where some moments had turned over by themselves. Holes on separate anions were mostly tried only with parallel spins, so their net spin is undecided.", "known_error": "Against 60 measured levels of pairs, most of them in Si and none a deep one in an oxide, this method's HSE06 missed by 0.09 eV on average and by at most 0.42, so close levels or spins may be in the wrong order, and 14 of the 60 came out metastable or at or beyond a band's edge. Against 18 measured binding energies HSE06 missed by 0.21 eV on average and by at most 0.74, nearly always binding too strongly. Other functionals' values weren't checked against measurements. Levels in wide-gap oxides and nitrides are probably less sure, since they move with the share of exact exchange. The large cell moved about 95% of r²SCAN's levels and bindings by 0.09 eV or less, though it tends to move a layered host's further. Searching 61 defects again, with three times the random moves, found a lower state in HSE06 for 5 of them, by 0.2 to 0.5 eV, and at 7 of 183 stable charges.", "definitions": "The two parts are nearest neighbours of their kinds of site, and an interstitial lies beside its partner or on an atom beside it. A binding energy is the separate parts' energy less the pair's, so it's positive where they attract. At a fixed charge the parts share it in the cheapest way that their counted states allow, which may leave a hole (h⁺) or an electron (e⁻) to the crystal. At a given Fermi level each has its own stable charge, and electrons come and go at that level. A neutral defect is the lowest of its neutral state and its charged ones with their carriers given to the crystal, at the band's edge or self-trapped. Each charge has the lowest sites, shape and spin that were found for it, so a level may join states on unlike sites. Levels are thermodynamic. Stable charges, structures and unlabelled values are HSE06's. A level at or just beyond an edge is of a localised state, and may lie inside the real gap, above all where HSE06's is too narrow. Another functional's values are for the same charges, from its own valence band, and may lie outside its own gap. They're left out where no such state was obtained in it, or its lowest isn't counted. A state isn't counted if a carrier has over 30% of its weight spread on the far half of the atoms, so shallow, hydrogen-like levels are missing, and such a donor or acceptor shows as charged across the gap. Nor is one in which the host breaks down at an extreme charge, by joining its anions with more holes than the parts bring or by further atoms leaving their sites, though most that have a milder charge's shape do count, as do most pairs with v_O at +2. Such states weren't searched in full. A state's energy is its cell's less the perfect cell's, with its electrons exchanged at the valence band's top and no reservoir for its atoms. Its nearest atoms are in Å from its middle. An atom's moment is the spin in its share of the cell, which can be a neighbour's dangling bond's. A small v is a vacancy.", "notes_with_values_in_HSE06_unless_they_name_another_method": ["Some of these results are doubtful; see the notes after them."], "band_gap_eV": {"HSE06": 3.14, "r2SCAN": 2.6}, "binding_energies": {"at_fixed_charge": [{"reaction": "C_i(+2) + F_i(+1) → C_i–F_i(+3)", "binding_eV": {"HSE06": 1.74, "r2SCAN": 1.5, "r2SCAN_in_the_large_cell": 1.53}}, {"reaction": "C_i(+2) + F_i(-1) → C_i–F_i(+1)", "binding_eV": {"HSE06": 2.3, "r2SCAN": 2.04, "r2SCAN_in_the_large_cell": 2.07}}, {"reaction": "C_i(+1) + F_i(-1) → C_i–F_i(0)", "binding_eV": {"HSE06": 1.55, "r2SCAN": 1.33, "r2SCAN_in_the_large_cell": 1.41}}, {"reaction": "C_i(0) + F_i(-1) → C_i–F_i(-1)", "binding_eV": {"HSE06": 0.59, "r2SCAN": 0.56, "r2SCAN_in_the_large_cell": 0.52}}, {"reaction": "C_i(-1) + F_i(-1) → C_i–F_i(-2)", "binding_eV": {"HSE06": 0.47, "r2SCAN": 0.43, "r2SCAN_in_the_large_cell": 0.48}}, {"reaction": "C_i(-2) + F_i(-1) → C_i–F_i(-3)", "binding_eV": {"HSE06": 0.12, "r2SCAN": 0.13, "r2SCAN_in_the_large_cell": 0.11}}], "by_fermi_level_in_HSE06": [{"fermi_level": "the valence band's top", "reaction": "C_i(+2) + F_i(+1) → C_i–F_i(+3)", "binding_eV": {"HSE06": 1.74}}, {"fermi_level": "mid-gap", "reaction": "C_i(0) + F_i(-1) → C_i–F_i(+1) + 2 e⁻", "binding_eV": {"HSE06": 1.72}}, {"fermi_level": "the conduction band's bottom", "reaction": "C_i(-2) + F_i(-1) → C_i–F_i(-3)", "binding_eV": {"HSE06": 0.12}}], "between_neutral_defects_in_HSE06": {"binding_eV": {"HSE06": 3.11}, "with_their_carriers_in_the_crystal": ["F_i(-1)"]}}, "stable_charges_in_HSE06": [3, 1, 0, -1, -2, -3], "charge_transition_levels": [{"transition": "(+3/+1)", "above_valence_band_eV": {"HSE06": 0.66, "r2SCAN": 0.23, "r2SCAN_in_the_large_cell": 0.23}, "below_conduction_band_in_HSE06_eV": 2.48}, {"transition": "(+1/0)", "above_valence_band_eV": {"HSE06": 1.75, "r2SCAN": 1.34, "r2SCAN_in_the_large_cell": 1.29}, "below_conduction_band_in_HSE06_eV": 1.39}, {"transition": "(0/-1)", "above_valence_band_eV": {"HSE06": 2.52, "r2SCAN": 1.93, "r2SCAN_in_the_large_cell": 2.01}, "below_conduction_band_in_HSE06_eV": 0.62}, {"transition": "(-1/-2)", "above_valence_band_eV": {"HSE06": 2.66, "r2SCAN": 2.31, "r2SCAN_in_the_large_cell": 2.27}, "below_conduction_band_in_HSE06_eV": 0.48}, {"transition": "(-2/-3)", "above_valence_band_eV": {"HSE06": 3.13, "r2SCAN": 2.7, "r2SCAN_in_the_large_cell": 2.64}, "below_conduction_band_in_HSE06_eV": 0.01}], "levels_of_metastable_charges_between": [{"transition": "(+3/+2)", "above_valence_band_eV": {"HSE06": 1.07, "r2SCAN": 0.64}, "below_conduction_band_in_HSE06_eV": 2.07}, {"transition": "(+2/+1)", "above_valence_band_eV": {"HSE06": 0.25, "r2SCAN": -0.18}, "below_conduction_band_in_HSE06_eV": 2.89}], "parts_alone": {"C_i": {"stable_charges_in_HSE06": [2, 1, 0, -1, -2], "charge_transition_levels": [{"transition": "(+2/+1)", "above_valence_band_eV": {"HSE06": 0.99, "r2SCAN": 0.63, "r2SCAN_in_the_large_cell": 0.63}, "below_conduction_band_in_HSE06_eV": 2.15}, {"transition": "(+1/0)", "above_valence_band_eV": {"HSE06": 1.56, "r2SCAN": 1.15, "r2SCAN_in_the_large_cell": 1.11}, "below_conduction_band_in_HSE06_eV": 1.58}, {"transition": "(0/-1)", "above_valence_band_eV": {"HSE06": 2.54, "r2SCAN": 2.18, "r2SCAN_in_the_large_cell": 2.23}, "below_conduction_band_in_HSE06_eV": 0.6}, {"transition": "(-1/-2)", "above_valence_band_eV": {"HSE06": 2.78, "r2SCAN": 2.41, "r2SCAN_in_the_large_cell": 2.27}, "below_conduction_band_in_HSE06_eV": 0.36}]}, "F_i": {"stable_charges_in_HSE06": [1, -1], "charge_transition_levels": [{"transition": "(+1/-1)", "above_valence_band_eV": {"HSE06": 0.94, "r2SCAN": 0.5, "r2SCAN_in_the_large_cell": 0.51}, "below_conduction_band_in_HSE06_eV": 2.2}]}}, "states": [{"method": "HSE06, with r²SCAN's change to the finer mesh in its energy", "charge": 3, "stable_for_fermi_levels_eV": [0.0, 0.66], "net_spin_μB": 0, "structure": "One C lies between the sites, with 2 C at 1.35 to 1.44 Å and 1 Si at 1.75 Å. One C lies between the sites, with 2 C at 1.35 to 1.51 Å and 1 Si at 1.73 Å. One F lies 0.76 Å from a 4-fold site of C, with 2 Si at 1.69 to 1.85 Å. Of the host's other atoms, these have drawn apart: C–Si from 1.89 to 2.70 Å.", "energy_eV": {"HSE06": -1053.019}, "of_which_Kumagai_Oba_correction_eV": 1.796, "nearest_atoms": ["C 0.08 0.63 0.78", "C -0.51 -0.58 0.69", "F 0.43 -0.04 -1.46", "C 0.22 1.31 2.03", "C -1.19 -1.18 1.89", "Si 0.26 -0.31 -3.13", "Si -1.58 -1.42 -0.39", "Si 0.28 1.61 -0.65", "Si -1.37 0.56 2.62", "Si 1.87 0.49 2.51", "C 0.25 1.49 -3.44", "Si 0.32 -2.19 2.47", "Si 1.99 -1.37 0.04"], "next_state_found": {"method": "HSE06", "higher_by_eV": {"HSE06": 0.29}, "net_spin_μB": 0, "structure": "One C lies between the sites, with 2 C at 1.35 to 1.43 Å and 2 Si at 1.74 to 2.23 Å. One F lies 0.80 Å from a 4-fold site of C, with 2 Si at 1.73 to 1.79 Å. One C lies between the sites, with 2 C at 1.35 to 1.53 Å and 2 Si at 1.72 to 2.20 Å. Of the host's other atoms, these have drawn apart: Si–C from 1.89 to 2.74 Å."}}, {"method": "HSE06, with r²SCAN's change to the finer mesh in its energy", "charge": 2, "stable_for_fermi_levels_eV": null, "net_spin_μB": 1, "structure": "One C lies between the sites, with 2 C at 1.43 to 1.45 Å and 1 Si at 1.72 Å. One C lies between the sites, with 2 C at 1.43 to 1.66 Å and 2 Si at 1.75 to 2.05 Å. One F lies 0.86 Å from a 4-fold site of C, with 2 Si at 1.67 to 1.82 Å. Of the host's other atoms, these have drawn apart: C–Si from 1.89 to 2.69 Å. Its largest moments, in μB, are 0.42 on C.", "energy_eV": {"HSE06": -1051.953}, "of_which_Kumagai_Oba_correction_eV": 0.87}, {"method": "HSE06, with r²SCAN's change to the finer mesh in its energy", "charge": 1, "stable_for_fermi_levels_eV": [0.66, 1.75], "net_spin_μB": 0, "structure": "One C lies between the sites, with 1 C at 1.53 Å and 3 Si at 1.85 to 1.93 Å. One F lies between the sites, with 1 Si at 1.60 Å. One C lies 0.83 Å from a 4-fold site of C, with 2 C at 1.37 to 1.53 Å and 3 Si at 1.89 to 2.24 Å. A 4-fold site of C is empty, 1.07 Å from the C, 1.11 Å from the F and 2.59 Å from the C. Of the host's other atoms, these have drawn apart: C–Si from 1.89 to 2.55 Å and C–Si from 1.89 to 2.54 Å.", "energy_eV": {"HSE06": -1051.705}, "of_which_Kumagai_Oba_correction_eV": 0.261, "nearest_atoms": ["C 0.00 0.14 0.39", "F 0.00 -0.82 -1.52", "C 0.00 0.82 1.76", "C 0.01 2.17 1.60", "Si 0.00 -0.20 -2.99", "Si 0.00 1.89 -0.21", "Si 1.66 0.56 2.63", "Si -1.66 0.55 2.63", "Si 1.54 -0.99 0.16", "Si -1.54 -1.00 0.15", "C -1.60 -1.04 -3.32", "C 1.60 -1.04 -3.32", "C 1.64 -1.17 2.01", "C -1.64 -1.18 2.01", "C 1.53 -2.74 -0.61", "C -1.53 -2.75 -0.61"], "next_state_found": {"method": "HSE06, with r²SCAN's change to the finer mesh in its energy", "higher_by_eV": {"HSE06": 0.16}, "net_spin_μB": 0, "structure": "One C lies between the sites, with 1 C at 1.42 Å and 3 Si at 1.88 to 2.01 Å. One F lies between the sites, with 1 Si at 1.60 Å. One C lies 0.97 Å from a 4-fold site of C, with 2 C at 1.39 to 1.42 Å and 2 Si at 1.78 to 2.08 Å. A 4-fold site of C is empty, 1.11 Å from the C, 1.06 Å from the F and 2.49 Å from the C. Of the host's other atoms, these have drawn apart: C–Si from 1.89 to 2.79 Å."}}, {"method": "HSE06, with r²SCAN's change to the finer mesh in its energy", "charge": 0, "stable_for_fermi_levels_eV": [1.75, 2.52], "net_spin_μB": 1, "structure": "One C lies between the sites, with 1 C at 1.55 Å and 3 Si at 1.86 to 1.92 Å. One F lies between the sites, with 1 Si at 1.59 Å. One C lies 0.86 Å from a 4-fold site of C, with 2 C at 1.43 to 1.55 Å and 2 Si at 1.82 to 1.83 Å. A 4-fold site of C is empty, 1.10 Å from the C, 1.08 Å from the F and 2.64 Å from the C. Of the host's other atoms, these have drawn apart: C–Si from 1.89 to 2.55 Å and C–Si from 1.89 to 2.50 Å. Its largest moments, in μB, are 0.59 on C.", "energy_eV": {"HSE06": -1049.958}, "of_which_Kumagai_Oba_correction_eV": 0, "nearest_atoms": ["C 0.00 0.13 0.40", "F 0.01 -0.78 -1.54", "C -0.01 0.79 1.80", "C 0.03 2.20 1.60", "Si 0.01 -0.19 -3.01", "Si -1.64 0.54 2.58", "Si 1.63 0.56 2.58", "Si 0.01 1.90 -0.16", "Si 1.54 -0.99 0.15", "Si -1.54 -0.99 0.14", "C -1.59 -1.04 -3.35", "C 1.60 -1.04 -3.35", "C 1.65 -1.19 1.99", "C -1.66 -1.21 1.98", "C 1.53 -2.74 -0.64"], "next_state_found": {"method": "HSE06, with r²SCAN's change to the finer mesh in its energy", "higher_by_eV": {"HSE06": 0.13}, "net_spin_μB": 1, "structure": "One F lies between the sites, with 1 C at 1.50 Å. One C lies 0.73 Å from a 4-fold site of C, with 1 C at 1.38 Å, 1 F at 1.50 Å and 2 Si at 1.85 Å. Those two atoms are 1.50 Å apart. Of the host's other atoms, these have drawn apart: Si–C from 1.88 to 2.66 Å and Si–C from 1.88 to 2.63 Å. Its largest moments, in μB, are 0.59 on C."}}, {"method": "HSE06, with r²SCAN's change to the finer mesh in its energy", "charge": -1, "stable_for_fermi_levels_eV": [2.52, 2.66], "net_spin_μB": 0, "structure": "One F lies between the sites, with 4 Si at 1.89 to 2.10 Å and 6 C at 2.27 to 2.36 Å. One C lies 0.78 Å from a 4-fold site of C, with 1 C at 1.37 Å and 3 Si at 1.84 to 2.05 Å. Those two atoms are 2.36 Å apart. Of the host's other atoms, these have drawn apart: Si–C from 1.88 to 2.86 Å.", "energy_eV": {"HSE06": -1047.442}, "of_which_Kumagai_Oba_correction_eV": 0.042, "nearest_atoms": ["C -0.34 0.86 -0.73", "F 0.34 -0.86 0.73", "C 1.03 0.86 -0.73", "Si -1.40 -0.29 0.25", "Si 0.34 0.74 -2.47", "Si 2.08 -0.29 0.25", "Si 0.34 -1.12 2.67", "Si 0.35 2.56 0.19", "Si 0.34 -2.88 0.16", "C -1.32 -0.23 2.16", "C 2.00 -0.24 2.17", "C 1.96 -2.06 -0.48", "C -1.28 -2.06 -0.49", "C 0.35 -2.94 2.08", "C -2.90 0.63 -0.43"], "next_state_found": {"method": "HSE06, with r²SCAN's change to the finer mesh in its energy", "higher_by_eV": {"HSE06": 0.04}, "net_spin_μB": 2, "structure": "One F lies between the sites, with 3 Si at 1.85 to 1.95 Å and 7 C at 2.28 to 2.34 Å. One C lies 0.71 Å from a 4-fold site of C, with 1 C at 1.38 Å and 2 Si at 1.77 to 1.79 Å. Those two atoms are 2.30 Å apart. Of the host's other atoms, these have drawn apart: Si–C from 1.89 to 2.69 Å. Its largest moments, in μB, are 0.68 on C and 0.66 on C."}}, {"method": "HSE06, with r²SCAN's change to the finer mesh in its energy", "charge": -2, "stable_for_fermi_levels_eV": [2.66, 3.13], "net_spin_μB": 1, "structure": "One F lies between the sites, with 4 Si at 1.91 to 2.05 Å and 7 C at 2.28 to 2.45 Å. One C lies 0.80 Å from a 4-fold site of C, with 1 C at 1.44 Å and 3 Si at 1.79 to 1.94 Å. Those two atoms are 2.38 Å apart. Of the host's other atoms, these have drawn apart: Si–C from 1.88 to 2.87 Å. Its largest moments, in μB, are 0.30 on C and 0.27 on C.", "energy_eV": {"HSE06": -1044.782}, "of_which_Kumagai_Oba_correction_eV": 0.42, "nearest_atoms": ["C -0.36 0.89 -0.70", "F 0.36 -0.89 0.70", "C 1.08 0.90 -0.69", "Si -1.37 -0.28 0.21", "Si 0.36 0.74 -2.41", "Si 2.10 -0.27 0.21", "Si 0.38 2.49 0.12", "Si 0.36 -1.11 2.64", "Si 0.37 -2.86 0.14", "C -1.29 -0.23 2.13", "C 2.02 -0.23 2.14", "C 1.99 -2.05 -0.51", "C -1.26 -2.06 -0.51", "C 0.37 -2.93 2.06", "C -2.88 0.64 -0.46", "C -1.19 3.38 -0.47"], "next_state_found": {"method": "HSE06, with r²SCAN's change to the finer mesh in its energy", "higher_by_eV": {"HSE06": 0.03}, "net_spin_μB": 1, "structure": "One C lies between the sites, with 1 C at 1.42 Å and 4 Si at 1.74 to 2.21 Å. One F lies between the sites, with 4 Si at 1.86 to 1.99 Å and 7 C at 2.29 to 2.43 Å. Those two atoms are 2.37 Å apart. Of the host's other atoms, these have drawn apart: Si–C from 1.89 to 2.84 Å. Its largest moments, in μB, are 0.48 on C and 0.12 on C."}}, {"method": "HSE06, with r²SCAN's change to the finer mesh in its energy", "charge": -3, "stable_for_fermi_levels_eV": [3.13, 3.14], "net_spin_μB": 0, "structure": "One F lies between the sites, with 4 Si at 1.89 to 1.98 Å and 7 C at 2.29 to 2.42 Å. One C lies between the sites, with 1 C at 1.48 Å and 4 Si at 1.71 to 2.17 Å. Those two atoms are 2.37 Å apart. Of the host's other atoms, these have drawn apart: Si–C from 1.89 to 2.85 Å.", "energy_eV": {"HSE06": -1041.654}, "of_which_Kumagai_Oba_correction_eV": 1.085, "nearest_atoms": ["C -0.02 0.61 1.02", "F 0.02 -0.61 -1.02", "C 0.08 1.58 -0.10", "Si 0.03 -1.09 0.89", "Si 0.05 1.08 -1.84", "Si 0.04 0.95 2.87", "Si -1.47 -1.63 -1.76", "Si 1.55 -1.62 -1.76", "Si -1.48 1.95 0.75", "Si 1.60 2.02 0.72", "C -1.56 0.17 -2.48", "C 1.64 0.17 -2.48", "C 1.65 -1.77 0.16", "C -1.59 -1.81 0.15", "C 0.04 -0.99 2.80", "C 0.04 -2.57 -2.44", "C -1.56 2.00 2.66"], "next_state_found": {"method": "HSE06, with r²SCAN's change to the finer mesh in its energy", "higher_by_eV": {"HSE06": 0.19}, "net_spin_μB": 0, "structure": "One F lies between the sites, with 4 Si at 1.91 to 2.01 Å and 7 C at 2.29 to 2.44 Å. One C lies 0.84 Å from a 4-fold site of C, with 1 C at 1.53 Å and 3 Si at 1.76 to 1.85 Å. Those two atoms are 2.41 Å apart. Of the host's other atoms, these have drawn apart: Si–C from 1.88 to 2.90 Å."}}], "search": {"charges_tried": [-5, -4, -3, -2, -1, 0, 1, 2, 3, 4, 5], "r2SCAN_relaxations_in_the_small_cell": 691, "r2SCAN_relaxations_in_the_main_cell": 55, "HSE06_relaxations": 35}, "host_crystal": {"lattice": "relaxed in r²SCAN", "primitive_cell_Å": ["3.0775 0.0000 0.0000", "-1.5388 2.6652 0.0000", "0.0000 0.0000 10.0765"], "atoms_Å": ["Si 0.0000 0.0000 10.0762", "Si 0.0000 0.0000 5.0380", "Si 0.0000 1.7768 2.5194", "Si 1.5388 0.8884 7.5577", "C 0.0000 0.0000 1.8885", "C 0.0000 0.0000 6.9268", "C 0.0000 1.7768 4.4143", "C 1.5388 0.8884 9.4526"], "static_permittivity_in_r2SCAN_xx_yy_zz": [9.7, 9.7, 10.4], "supercells": {"small": {"atoms": 96, "nearest_image_Å": 10.7}, "main": {"atoms": 160, "nearest_image_Å": 12.3, "matrix": [[0, 4, 0], [2, -1, -1], [-5, -2, 0]], "k_point": [0.188, 0.145, 0.25]}, "large": {"atoms": 320, "nearest_image_Å": 15.9}}}, "notes_on_the_results": {"notes_with_values_in_HSE06_unless_they_name_another_method": ["C_i–F_i(+3) has more of the host's atoms off their sites than at -1, so its further carriers may be held by the rearranged host as much as by the defect.", "C_i–F_i(+1) has more of the host's atoms off their sites than at -1, so its further carriers may be held by the rearranged host as much as by the defect.", "C_i–F_i(0) has more of the host's atoms off their sites than at -1, so its further carriers may be held by the rearranged host as much as by the defect.", "C_i–F_i(-1) has another spin within 0.1 eV, so its spin is undecided.", "C_i(0) has another spin within 0.1 eV, so its spin is undecided."]}, "run_times": ["search of many r²SCAN relaxations, four at a time, in the small cell, 16 runs (97 to 98 atoms): 490 to 1,683 s each on 16 vCPUs (AMD EPYC).", "r²SCAN relaxation, in the main cell, 56 runs: 25 to 127 s each on 8 vCPUs (AMD EPYC, Intel Xeon).", "HSE06 band edges, in the primitive cell (8 atoms): 8 s on 32 vCPUs (AMD EPYC).", "r²SCAN band edges, in the primitive cell, 2 runs (8 atoms): 6 to 10 s each on 32 vCPUs (AMD EPYC).", "HSE06 relaxation, in the main cell, 36 runs: 5 to 12 s each on one H100.", "r²SCAN single point, in the main cell on 2×2×2 k-points, 38 runs: 30 to 119 s each on 16 vCPUs (AMD EPYC, Intel Xeon).", "r²SCAN single point, in the main cell, 18 runs: 19 to 47 s each on 8 vCPUs (AMD EPYC, Intel Xeon).", "r²SCAN relaxation, in the large cell: 31 s on 32 vCPUs (AMD EPYC).", "r²SCAN relaxation, in the large cell, 6 runs: 5 to 7 s each on one H100."]}